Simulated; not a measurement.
{"formula": "BaPdSn3", "space_group": "I4mm", "property": "core-level shift in X-ray photoemission", "of": {"line": "Pd 3d", "reference": "palladium, in space group 225"}, "method": {"name": "r²SCAN without spin–orbit coupling, with a core electron lifted to the Fermi level on one atom in a supercell of 40 atoms, and the valence electrons relaxed (ΔSCF). Our own script subtracts the reference crystal's result", "program": "VASP 6.6.1", "known_error": "In our tests on 43 lines of metals it missed the measured shifts by 0.3 eV on average, and Pd's and Pt's in intermetallics were about 0.6 too high."}, "notes": ["A positive shift is a higher binding energy than the reference's. The initial-state part is from the level's depth in the ground state, and the screening part is positive where the hole is screened less well than in the reference. Satellites, vibrations and surfaces are left out.", "The level's depth is from the crystal's own cell, and the screening part from two runs of the supercell with the same settings, with the hole and without. There the hole's atom is a species of its own, and the others may have softer PAW files.", "The reference was calculated at its measured structure."], "values": {"binding_energy_from_the_fermi_level_eV": 336.6, "binding_energy_shift_eV": 1.52, "initial_state_part_eV": 0.78, "screening_part_eV": 0.74, "counted_from": "the Fermi level", "reference_counted_from": "the Fermi level"}, "structure": {"cell": {"a": 4.934, "c": 11.219}, "sites": [["Ba", "2a", 0, 0, 0], ["Pd", "2a", 0, 0, 0.3501], ["Sn", "2a", 0, 0, 0.588], ["Sn", "4b", 0, 0.5, 0.2504]], "relaxed_in": "r²SCAN", "starting_structure": "a calculated one from the Materials Project"}, "ground_state": {"method": "r²SCAN", "program": "our DFT code", "energy_above_hull_meV_per_atom": 0, "magnetic_order": "none"}, "run_times": {"this_property": ["VASP, r²SCAN ground state with its core levels, 2 runs: 15 s (1 atom, 24×24×24 k-mesh) and 68 s (5 atoms, 600 k-points) on 16 vCPUs (AMD EPYC).", "VASP, r²SCAN ΔSCF core-level binding energy from a ground state and a core-hole run, 2 runs: 4.9 min (27 atoms, 4×4×4 k-mesh) and 6.2 min (40 atoms, 32 k-points) on 16 vCPUs (AMD EPYC).", "Together these used 3.3 vCPU-hours.", "Its runs, timed or not, include those on its reference."]}}